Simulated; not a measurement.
{"material": "amorphous SiO₂/largely crystalline HfO₂ with an oxide layer of 50% Ba and 50% Nd", "family": "dipole layers between amorphous silica and largely crystalline hafnia", "design": {"dopant": "Ba", "codopant": "Nd", "share": 50}, "added_cations_1e14_per_cm2": {"Ba": 3.63, "Nd": 3.63}, "method": "Learned potentials made this structure. NEP89 quenched the two films, and PET-MAD relaxed them, and then, with every mass set to 25 u, melted the middle of the stack at 5000 K, held it at 3200 K for 4.5 ps, cooled it to 1400 K in 9 ps and then to 100 K, and relaxed it. r²SCAN in our DFT code at 500 eV (PAW, Γ point, dipole correction) then relaxed it for up to 12 steps, towards 0.12 eV/Å. Atoms tagged 0 stayed where the potentials put them, and those tagged 2 moved as one body. The undoped stacks' and crystalline oxides' values were calculated beforehand in our DFT code, with the same PAW files. A threshold shift is the vacuum step of a blank, which is the same stack with a layer of HfO₂, less this stack's. The learned potential is poor for open 4f shells, so it melted La in place of Nd, and only the DFT relaxation tells the two apart. There Nd is trivalent, with its 4f electrons held in the core, so their levels are left out of the gap.", "check_against_measurements": "This method missed its check: for six elements, differences between mean shifts were 0.32 V off, where 0.25 was allowed and predicting no change gives 0.44. That supports a large change's direction, and not its size. The other quantities are unchecked. No measured shift was compared for Ba. No measured shift was compared for Nd.", "limits": "There is no silicon channel, gate metal or fixed charge, and the layer was put at the interface by hand. The potentials have no explicit long-range electrostatics. PET-MAD's energies favour large dipoles more than r²SCAN's do, so it probably exaggerates differences between layers. The slab's free faces can set its gap. The melt's height is fixed by an assumed volume for each oxide, which the added thickness mostly repeats.", "note": "This is one small glass. Its step scatters from glass to glass by 0.6 to 1.2 V, depending on the layer, so only the mean of many is a prediction. A state's shares are as our DFT code divides it among the atoms, and another division would give other shares.", "caution": "Some of these results are doubtful; see the notes after them.", "zero_of_the_shifts": "The blank only adds HfO₂ to HfO₂, which should shift nothing, yet its vacuum step lies 0.26 ± 0.05 V from that of the stack with no layer, for an unknown cause. So the zero of these shifts is unsure by about that much, and those from the blank were mostly more negative than the measured ones.", "threshold_shift_of_all_cells_V": {"mean": -1.04, "standard_error": 0.076, "cells": 128, "mean_from_the_stack_with_no_layer": -0.775}, "r2SCAN": {"vacuum_step_hafnia_less_silica_eV": -1.038, "slab_gap_eV": 4.303, "highest_filled_state_shares": {"O": 0.95, "Si": 0.0, "Hf": 0.05, "Nd": 0.0, "Ba": 0.0}, "lowest_empty_state_shares": {"O": 0.43, "Si": 0.0, "Hf": 0.5, "Nd": 0.07, "Ba": 0.0}, "threshold_shift_V": -0.482, "largest_force_left_eV_per_angstrom": 0.318, "dopants": {"Ba": {"effective_coordination_number": 6.58, "oxygen_bond_angstrom": 2.779, "share_of_its_oxygens_on_Si": 0.54, "share_of_its_oxygens_on_Hf": 0.46}, "Nd": {"effective_coordination_number": 4.54, "oxygen_bond_angstrom": 2.345, "share_of_its_oxygens_on_Si": 0.4, "share_of_its_oxygens_on_Hf": 0.65}}, "Si_O_Si_bridges": 40, "oxygens_on_one_Si": 16, "O_O_bonds": 0}, "structure_from_the_learned_potentials": {"cell_angstrom": [10.5, 10.5, 30.0], "elements": "O Si O Si O O O Si O O Si Si O O Si Si O Si O Si O O O O O O Si O O Si Si O Si O O O O O O O O O Si O Si Si Si Si O O O O O O O O Si Si O O O O Si Si O O Si O O O O Si O O Hf O Hf O O O O O O O Hf Hf O Hf O O O O O O O O O O O Hf O Hf O O O Hf Hf O Hf O Hf O O O O Hf O O O O O Hf Hf Hf O Hf O Hf O O O O O Hf Hf O Hf Hf Hf O Hf O Hf O Nd O Ba O O Nd Nd Ba O Ba O Ba O Nd O O O O", "tags": "100110101110011100010110001110011100100000011001011110001000101100111110121121111111111222122111222222212111222122212121222111112221211222211122111111111111111111", "positions_angstrom": [[2.339, 8.18, 14.212], [8.084, 5.656, 6.767], [2.458, 1.23, 7.963], [6.932, 10.345, 12.42], [3.982, 5.915, 10.036], [4.621, 7.228, 5.672], [2.305, 2.934, 10.094], [8.967, 0.831, 7.351], [4.16, 6.69, 12.457], [5.654, 8.089, 10.52], [1.497, 2.069, 11.201], [7.81, 8.662, 6.968], [7.625, 8.585, 8.601], [8.202, 6.776, 10.741], [3.076, 6.084, 11.404], [6.553, 9.128, 9.711], [8.011, 5.58, 8.395], [2.859, 3.557, 5.934], [8.404, 7.239, 6.44], [9.668, 9.62, 12.715], [5.014, 1.647, 7.41], [8.402, 0.174, 13.153], [7.281, 10.043, 10.861], [6.356, 9.006, 6.336], [0.539, 3.223, 8.131], [4.599, 8.04, 8.135], [6.424, 2.578, 11.368], [9.442, 4.554, 10.427], [6.15, 9.128, 13.108], [5.016, 5.669, 6.086], [3.93, 6.607, 8.561], [2.612, 6.858, 17.714], [1.24, 7.383, 9.386], [2.275, 4.923, 12.141], [9.648, 1.973, 6.402], [4.716, 5.544, 7.664], [1.339, 0.629, 10.482], [10.43, 6.488, 9.119], [6.643, 5.344, 6.002], [5.637, 10.237, 8.925], [2.336, 6.854, 8.319], [2.965, 3.714, 7.545], [6.07, 1.26, 8.556], [5.896, 3.945, 12.0], [7.958, 4.109, 19.784], [10.417, 3.417, 6.613], [4.815, 8.59, 6.606], [1.514, 0.983, 13.886], [9.85, 0.458, 8.646], [2.798, 0.267, 14.599], [9.82, 9.688, 11.09], [0.08, 2.604, 11.672], [1.931, 7.237, 10.9], [3.967, 4.629, 5.339], [7.546, 1.38, 7.909], [0.984, 8.976, 9.211], [2.76, 9.207, 15.342], [3.644, 0.997, 6.821], [3.87, 9.921, 6.391], [9.304, 4.615, 6.382], [2.3, 1.764, 12.614], [1.226, 3.705, 5.63], [8.989, 5.915, 9.662], [9.26, 3.546, 11.644], [8.76, 9.914, 6.563], [3.258, 1.998, 5.574], [0.159, 10.209, 9.825], [5.366, 6.945, 18.564], [5.898, 2.201, 9.873], [9.051, 4.131, 13.14], [8.05, 2.513, 11.334], [2.073, 2.758, 8.498], [7.48, 4.017, 18.22], [3.235, 9.119, 22.839], [8.415, 0.324, 18.005], [3.036, 5.29, 19.794], [1.483, 8.004, 23.125], [10.108, 9.605, 18.478], [3.04, 1.351, 19.29], [9.444, 1.65, 16.906], [1.963, 4.267, 15.683], [7.293, 5.738, 16.179], [6.779, 1.42, 18.555], [6.319, 2.825, 15.533], [3.362, 3.216, 19.936], [3.728, 7.185, 19.565], [2.961, 8.996, 19.245], [10.234, 0.092, 24.228], [8.482, 4.189, 24.654], [4.981, 4.188, 24.661], [9.622, 4.242, 16.144], [8.485, 1.383, 24.603], [1.485, 9.443, 24.651], [6.974, 5.189, 20.436], [10.385, 6.903, 16.949], [1.666, 3.152, 21.017], [10.232, 9.119, 22.838], [8.482, 9.441, 24.654], [4.982, 6.632, 24.604], [3.234, 5.339, 24.23], [10.23, 1.342, 22.643], [3.235, 0.088, 24.23], [1.48, 6.633, 24.596], [7.884, 7.197, 18.456], [1.479, 1.384, 24.6], [10.021, 9.29, 20.481], [8.86, 5.746, 17.485], [0.7, 1.994, 14.82], [6.733, 0.09, 24.23], [3.236, 3.869, 22.839], [8.481, 2.753, 23.128], [4.262, 9.059, 15.94], [6.729, 3.87, 22.84], [3.235, 1.342, 22.648], [4.984, 9.44, 24.657], [2.958, 4.957, 17.24], [6.728, 6.593, 22.648], [1.58, 3.671, 18.192], [6.73, 9.121, 22.838], [1.707, 9.454, 16.546], [10.233, 6.591, 22.643], [8.482, 8.004, 23.127], [6.732, 5.338, 24.232], [3.141, 10.457, 20.658], [5.024, 2.676, 20.93], [6.864, 7.096, 20.249], [5.041, 7.712, 21.001], [1.044, 8.193, 17.929], [1.486, 4.191, 24.653], [3.234, 6.592, 22.646], [4.986, 1.383, 24.606], [7.228, 9.797, 16.87], [8.484, 6.63, 24.598], [0.537, 3.023, 16.61], [6.021, 4.226, 16.833], [10.234, 3.867, 22.838], [4.983, 8.002, 23.129], [1.485, 2.753, 23.126], [10.234, 5.339, 24.227], [4.381, 3.605, 18.003], [6.618, 1.185, 20.529], [8.362, 0.052, 20.124], [4.982, 2.752, 23.13], [6.732, 1.344, 22.646], [6.144, 7.819, 16.512], [8.135, 2.838, 20.754], [3.606, 9.248, 12.104], [9.414, 8.173, 13.276], [0.657, 7.563, 19.911], [6.51, 6.732, 12.118], [8.435, 2.446, 14.656], [0.489, 6.29, 13.95], [0.515, 10.386, 13.274], [4.665, 0.762, 17.278], [1.263, 9.97, 21.106], [3.94, 3.845, 13.715], [4.563, 5.339, 16.01], [0.699, 5.24, 20.686], [8.524, 7.972, 21.047], [6.08, 1.284, 12.421], [5.164, 10.389, 20.541], [9.395, 4.849, 19.368]]}, "structure_after_r2SCAN": {"cell_angstrom": [10.5, 10.5, 30.0], "elements": "O Si O Si O O O Si O O Si Si O O Si Si O Si O Si O O O O O O Si O O Si Si O Si O O O O O O O O O Si O Si Si Si Si O O O O O O O O Si Si O O O O Si Si O O Si O O O O Si O O Hf O Hf O O O O O O O Hf Hf O Hf O O O O O O O O O O O Hf O Hf O O O Hf Hf O Hf O Hf O O O O Hf O O O O O Hf Hf Hf O Hf O Hf O O O O O Hf Hf O Hf Hf Hf O Hf O Hf O Nd O Ba O O Nd Nd Ba O Ba O Ba O Nd O O O O", "tags": "100110101110011100010110001110011100100000011001011110001000101100111110121121111111111222122111222222212111222122212121222111112221211222211122111111111111111111", "positions_angstrom": [[2.398, 8.177, 14.029], [8.084, 5.656, 6.767], [2.458, 1.23, 7.963], [6.951, 10.352, 12.44], [3.986, 5.908, 10.014], [4.621, 7.228, 5.672], [2.339, 2.972, 10.067], [8.967, 0.831, 7.351], [4.189, 6.638, 12.413], [5.696, 8.07, 10.511], [1.528, 2.089, 11.147], [7.81, 8.662, 6.968], [7.625, 8.585, 8.601], [8.282, 6.669, 10.82], [3.078, 6.088, 11.366], [6.571, 9.137, 9.714], [8.011, 5.58, 8.395], [2.859, 3.557, 5.934], [8.404, 7.239, 6.44], [9.699, 9.825, 12.786], [5.014, 1.647, 7.41], [8.381, 0.326, 13.154], [7.299, 10.026, 10.88], [6.356, 9.006, 6.336], [0.539, 3.223, 8.131], [4.599, 8.04, 8.135], [6.426, 2.562, 11.373], [9.444, 4.422, 10.238], [6.243, 9.089, 13.151], [5.016, 5.669, 6.086], [3.93, 6.607, 8.561], [2.519, 7.254, 17.369], [1.238, 7.385, 9.378], [2.224, 4.929, 12.021], [9.648, 1.973, 6.402], [4.716, 5.544, 7.664], [1.402, 0.652, 10.415], [10.43, 6.488, 9.119], [6.643, 5.344, 6.002], [5.637, 10.237, 8.925], [2.336, 6.854, 8.319], [2.965, 3.714, 7.545], [6.07, 1.26, 8.556], [5.946, 3.943, 12.007], [7.992, 4.519, 19.388], [10.417, 3.417, 6.613], [4.815, 8.59, 6.606], [1.74, 1.056, 13.833], [9.85, 0.458, 8.646], [3.057, 0.189, 14.234], [9.886, 9.811, 11.155], [0.094, 2.576, 11.616], [1.952, 7.267, 10.88], [3.967, 4.629, 5.339], [7.546, 1.38, 7.909], [0.984, 8.976, 9.211], [2.851, 9.236, 15.113], [3.644, 0.997, 6.821], [3.87, 9.921, 6.391], [9.304, 4.615, 6.382], [2.392, 1.826, 12.5], [1.226, 3.705, 5.63], [9.004, 5.87, 9.655], [9.285, 3.527, 11.537], [8.76, 9.914, 6.563], [3.258, 1.998, 5.574], [0.187, 10.234, 9.827], [5.313, 7.261, 18.159], [5.906, 2.205, 9.87], [9.104, 4.247, 12.965], [8.054, 2.478, 11.378], [2.073, 2.758, 8.498], [7.458, 4.411, 17.849], [3.163, 9.563, 22.383], [8.369, 0.714, 17.598], [2.928, 5.712, 19.426], [1.411, 8.449, 22.669], [10.051, 10.008, 18.067], [2.928, 1.751, 18.924], [9.407, 1.958, 16.391], [1.841, 4.728, 15.382], [7.246, 6.022, 15.725], [6.751, 1.864, 18.103], [6.18, 3.13, 15.253], [3.245, 3.622, 19.541], [3.679, 7.587, 19.167], [2.919, 9.397, 18.875], [10.162, 0.536, 23.772], [8.41, 4.633, 24.198], [4.909, 4.633, 24.205], [9.577, 4.512, 15.772], [8.413, 1.827, 24.147], [1.413, 9.887, 24.195], [7.053, 5.62, 20.059], [10.342, 7.218, 16.558], [1.543, 3.596, 20.606], [10.16, 9.563, 22.382], [8.41, 9.885, 24.198], [4.911, 7.076, 24.148], [3.162, 5.783, 23.774], [10.158, 1.786, 22.187], [3.163, 0.532, 23.774], [1.408, 7.077, 24.14], [7.836, 7.525, 17.988], [1.407, 1.829, 24.144], [9.953, 9.75, 20.077], [8.828, 6.043, 17.032], [1.415, 2.149, 14.941], [6.661, 0.534, 23.774], [3.164, 4.313, 22.383], [8.409, 3.198, 22.672], [4.296, 9.129, 15.809], [6.657, 4.314, 22.384], [3.163, 1.786, 22.192], [4.912, 9.884, 24.201], [2.909, 5.382, 16.896], [6.656, 7.037, 22.192], [1.58, 4.017, 17.859], [6.659, 9.565, 22.382], [1.747, 9.725, 16.188], [10.161, 7.035, 22.187], [8.41, 8.449, 22.671], [6.66, 5.782, 23.776], [3.086, 10.857, 20.268], [4.958, 3.095, 20.491], [6.814, 7.498, 19.793], [5.005, 8.154, 20.563], [0.929, 8.542, 17.55], [1.414, 4.635, 24.197], [3.162, 7.036, 22.19], [4.914, 1.827, 24.15], [7.18, 10.14, 16.544], [8.412, 7.074, 24.142], [0.576, 3.361, 16.296], [5.936, 4.56, 16.531], [10.162, 4.311, 22.382], [4.911, 8.446, 22.673], [1.413, 3.197, 22.67], [10.162, 5.783, 23.771], [4.308, 3.992, 17.675], [6.554, 1.629, 20.076], [8.312, 0.504, 19.71], [4.91, 3.196, 22.674], [6.66, 1.788, 22.19], [6.245, 8.117, 16.125], [8.123, 3.246, 20.351], [3.641, 9.268, 11.93], [9.423, 8.401, 13.374], [0.6, 7.991, 19.555], [6.504, 6.756, 12.134], [8.249, 2.718, 14.458], [0.418, 6.383, 13.682], [0.478, 10.674, 13.378], [4.584, 0.942, 17.018], [1.208, 10.414, 20.691], [3.875, 3.934, 13.625], [4.507, 5.671, 15.68], [0.641, 5.702, 20.31], [8.436, 8.433, 20.584], [6.042, 1.252, 12.387], [5.126, 10.816, 19.988], [9.434, 5.21, 18.938]]}, "notes_on_the_results": {"known_limit": "Where our DFT code holds a lanthanide's 4f shell in the core, it uses pslibrary's PAW files with an added f projector. That projector was set by agreement with VASP, so a repeat in VASP isn't wholly independent. "}, "run_times": ["melt and quench of 2 cells with the learned potential PET-MAD, 64 runs (162 atoms): 2,136 to 4,537 s each on 4 vCPUs (AMD EPYC, Intel Xeon).", "r²SCAN relaxation in our DFT code, 128 runs (162 atoms): 134 to 1,223 s each on 16 vCPUs (AMD EPYC, Intel Xeon).", "HSE06 single point in our DFT code, 4 runs (162 atoms): 414 to 756 s each on 16 vCPUs (AMD EPYC, Intel Xeon)."]}